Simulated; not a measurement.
{"material": "amorphous Sn₅₄Ga₂₃In₁₄Zn₉ oxide", "nominal_atomic_percent": {"Ga": 8.44, "In": 5.14, "O": 63.3, "Sn": 19.82, "Zn": 3.3}, "how_its_cells_were_made": "The learned potential PET-MAD-S 1.6 cooled 6 melts of about 101 atoms (starting temperature 3300 to 3700 K) at 73 to 82 K/ps, with its pressure corrected to DFT's, to 45% of their starting temperature, and then to 300 K in a few ps. VASP, in r²SCAN+rVV10 without spin, then relaxed each glass's atoms and volume at 0 K. Springs kept the hot anions from pairing. So fast a quench leaves more disorder than a real glass has, and the composition may really crystallise or unmix.", "cell": "Number 3 of 6. One cell's values scatter about the glass's.", "atoms_in_the_cell": {"Ga": 9, "In": 5, "O": 65, "Sn": 20, "Zn": 4}, "structure": {"method": "A learned potential's quench, last relaxed in r²SCAN+rVV10 by our DFT code.", "cubic_cell_side_angstrom": 10.908, "positions_angstrom": {"Ga": [[1.84, 7.15, 0.41], [3.94, 6.09, 2.25], [1.62, 1.24, 2.15], [6.04, 7.4, 8.55], [8.01, 5.8, 6.18], [6.47, 0.47, 2.68], [0.46, 9.28, 9.97], [3.62, 2.21, 6.94], [0.27, 0.38, 6.16]], "In": [[6.56, 6.28, 0.54], [9.83, 5.15, 9.27], [10.55, 1.66, 9.32], [2.44, 3.57, 4.08], [2.2, 3.88, 10.79]], "O": [[6.34, 6.12, 7.04], [2.64, 5.99, 3.53], [1.62, 2.07, 9.86], [10.32, 0.26, 7.77], [0.27, 4.74, 10.83], [7.1, 1.94, 4.15], [0.57, 7.1, 5.23], [2.4, 9.1, 4.06], [2.3, 1.44, 3.84], [6.24, 9.79, 1.66], [5.61, 5.82, 9.65], [10.31, 10.61, 4.67], [8.73, 9.24, 0.68], [2.14, 3.07, 6.31], [10.15, 8.19, 3.03], [9.56, 8.88, 6.31], [7.61, 7.01, 2.17], [9.39, 2.71, 10.83], [6.95, 9.13, 4.48], [4.26, 9.57, 6.08], [2.04, 0.02, 6.36], [6.93, 8.74, 7.52], [1.36, 3.08, 1.83], [2.83, 5.7, 0.81], [1.91, 8.14, 7.0], [8.35, 10.75, 3.11], [7.96, 3.94, 1.86], [2.09, 10.12, 9.39], [4.8, 10.38, 10.51], [5.42, 5.01, 1.89], [3.19, 5.8, 6.33], [8.66, 6.04, 10.76], [8.63, 6.96, 4.82], [0.73, 5.66, 7.66], [9.4, 4.63, 5.63], [6.58, 8.05, 10.2], [9.06, 6.34, 7.69], [4.47, 3.91, 4.24], [7.73, 0.74, 0.76], [5.91, 2.15, 1.88], [2.99, 0.5, 1.16], [1.64, 7.43, 9.54], [10.52, 2.06, 5.63], [4.83, 7.66, 1.83], [3.12, 4.73, 9.02], [4.13, 2.75, 10.48], [4.93, 3.58, 7.21], [10.59, 10.9, 10.57], [0.66, 4.38, 4.52], [4.83, 7.11, 4.81], [7.74, 0.02, 9.17], [3.87, 0.82, 8.18], [8.02, 0.38, 6.12], [4.69, 10.66, 3.25], [10.15, 8.64, 8.74], [10.22, 5.6, 2.28], [4.2, 7.89, 8.28], [6.84, 3.27, 9.59], [4.53, 1.37, 5.57], [10.23, 3.39, 8.19], [9.8, 2.02, 2.58], [0.18, 8.01, 0.55], [6.82, 4.79, 4.85], [0.44, 10.77, 2.21], [2.46, 8.66, 1.3]], "Sn": [[6.32, 3.71, 3.2], [2.69, 7.35, 5.02], [3.27, 0.89, 10.11], [0.23, 3.84, 6.46], [8.93, 9.03, 4.41], [3.14, 9.68, 7.73], [5.04, 4.0, 9.18], [3.35, 10.83, 4.73], [4.18, 9.65, 1.46], [2.67, 6.45, 8.18], [10.72, 7.47, 7.18], [9.07, 1.35, 4.42], [9.33, 7.36, 1.25], [9.55, 0.07, 1.39], [7.37, 2.65, 0.43], [5.05, 5.21, 5.74], [10.22, 3.74, 1.49], [8.6, 9.97, 7.7], [6.94, 9.92, 10.66], [10.25, 5.91, 4.22]], "Zn": [[1.02, 9.0, 2.66], [6.31, 0.99, 5.84], [6.27, 8.04, 3.08], [5.87, 8.48, 5.92]]}}, "density": {"method": "The volume that VASP's r²SCAN+rVV10 gave after the learned potential's quench.", "known_error": "It was 4% from the measured density (root mean square) in 45 oxide glasses and dense films.", "g_per_cm3": 6.24}, "thermal_conductivity": {"method": "Calculated by the harmonic theory of Allen and Feldman, in r²SCAN+rVV10 without spin, by our plane-wave PAW DFT code. That relaxed the cell's atoms again at its volume, to 0.003 eV/Å, and found its force constants by perturbation theory, at 500 eV and Γ. They were interpolated to 4×4×4 wavevectors, with the long-ranged forces of the Born charges. A mode's diffusivity sums its couplings to the others by the heat flux, and we gave that sum's delta function a Gaussian's standard deviation of 1 meV, which is four spacings of the lower half of the modes. The modes have Bose–Einstein statistics, and the structure is frozen at every temperature. Anharmonicity, the long free paths of sound waves, any electrons' heat and a film's interfaces are left out.", "known_error": "It usually reads low, and it failed its check on films. For about 55 bulk oxide glasses at room temperature, it gave a median 0.8 of the measured value, and 0.65 to 1.1 for eight in ten. About a quarter of those were measured as diffusivities, which we multiplied by our own heat capacities. For 19 oxide and nitride films the median was 0.8 too, but that range was 0.5 to 1.6, and it predicted the changes between one laboratory's films no better than assuming none. In–Zn and In–Ga–Zn oxides read 0.45 to 0.75, and no oxide of Hf or Zr could be checked. Other temperatures are nearly unchecked, and the cold values can be much lower still, as Si₃N₄'s was at 100 K.", "cautions": ["Some of these results are doubtful; see the notes after them."], "at_300_k_w_per_m_k": 0.818, "along_x_y_and_z_at_300_k_w_per_m_k": [0.812, 0.804, 0.838], "by_temperature_w_per_m_k": {"100 K": 0.452, "150 K": 0.598, "200 K": 0.698, "250 K": 0.768, "300 K": 0.818, "400 K": 0.88, "500 K": 0.914, "600 K": 0.934}, "notes_on_the_results": {"cautions": ["In this cell, the Bragg reflections are near or over our limit for a glass, so there may be some crystalline order."]}}, "dielectric_response": {"method": "Perturbation theory in r²SCAN+rVV10 by our DFT code, on a shifted 2×2×2 mesh, with the ions' part from the harmonic modes at Γ. One soft mode can dominate that part in a cell.", "known_error": "These weren't themselves checked against measurements. In 356 oxide cells both constants were a median 2% above those of a method in VASP, whose static constant erred by about 25% against measured oxides. That one was 1.6 to 1.8 times too high for five of nine films with much La or Zr, and only 0.4 to 0.6 of the four highest measured constants, those of Nb₂O₅, SrTa₂O₆, LaLuO₃ and a bismuth borate.", "electronic_dielectric_constant": 4.12, "static_dielectric_constant": 14.2, "mean_born_charges_e": {"Ga": 3.05, "In": 3.35, "O": -2.05, "Sn": 4.05, "Zn": 2.12}}, "run_times": ["r²SCAN+rVV10 relaxation, perturbation theory with a field and Allen–Feldman sums in our DFT code (103 atoms): 680 s on 16 vCPUs (AMD EPYC)."]}